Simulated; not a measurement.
{"formula": "Rb3Ag2CaBr9", "space_group": "P-3m1", "property": "optical response and colour of a metal", "method": {"name": "r²SCAN+rVV10", "program": "dft", "known_error": "In our tests on 21 metals, its reflectance near 633 nm missed the measured one by 4 percentage points in the median, but by 19 to 28 in copper, TiN and AuAl₂, and in an earlier test by 38 in VN."}, "notes": ["The spectrum is that of independent particles, without local fields or spin–orbit coupling. The free electrons' damping isn't calculated, but taken as 0.1 eV. The transitions between bands are smeared by 0.1 eV, and their lifetimes, which would smooth peaks and dips, are left out.", "A reflectance is a flat surface's at normal incidence, and the colour is that of its mirror reflection in daylight. They and ε are means over polarisations. The film is free-standing and has that mean ε, and the sunlight is AM1.5G. The sphere is far smaller than the wavelength, and a value for a range is a mean over photon energy. The dip is the lowest clear local minimum from 390 to 750 nm, and its place is only rough.", "The lowest plasmon is taken as the first energy at which ε₁ rises through zero with an ε₂ under 2, or under 5 if that zero is sharp. The strongest peak of energy loss can lie far higher."], "caution": "The crystal's structure or ground state is in some doubt; see the notes after the results.", "values": {"unscreened_plasma_energy_of_free_electrons_eV": 1.02, "least_unscreened_plasma_energy_over_polarisations_eV": 0.67, "polarisation_of_plasmon_and_onset": "across c", "lowest_plasmon_eV": 1.5, "interband_onset_eV": null, "width_of_clear_window_above_plasmon_eV": 0.0, "reflectance_percent": {"450 nm": 3, "550 nm": 13, "633 nm": 12, "650 nm": 10}, "permittivity_at_633_nm": {"ε1": 1.9, "ε2": 2.3}, "dip_in_reflectance": {"wavelength_nm": 500, "reflectance_percent": 0}, "interband_ε2": {"0.5 eV": 21, "0.75 eV": 10, "1 eV": 7.2, "1.25 eV": 1.9, "1.5 eV": 1.4, "2 eV": 2.6, "3 eV": 0.04, "5 eV": 0.55}, "colour_CIELAB": {"L*": 40, "a*": 6, "b*": 38, "C*": 38}, "sunlight_absorbed_by_an_opaque_piece_percent": 76, "daylight_through_a_10_nm_film_percent": 86, "width_of_hyperbolic_range_eV": 0.0, "absorption_of_a_small_sphere_in_water_um2_per_um3": {"400 to 700 nm": 7.9, "700 to 1350 nm": 22}, "mean_interband_ε2_from_800_to_2500_nm": 7.6}, "structure": {"cell": {"a": 7.664, "c": 9.461}, "sites": [["Rb", "1a", 0, 0, 0], ["Rb", "2d", "1/3", "2/3", 0.3354], ["Ag", "2d", "1/3", "2/3", 0.8436], ["Ca", "1b", 0, 0, 0.5], ["Br", "3e", 0.5, 0, 0], ["Br", "6i", 0.1699, 0.8301, 0.6753]], "relaxed_in": "r²SCAN+rVV10", "starting_structure": "a calculated one from the Alexandria database"}, "ground_state": {"method": "r²SCAN+rVV10", "program": "dft", "energy_above_hull_meV_per_atom": 55, "magnetic_order": "none"}, "notes_on_the_results": {"notes": ["The free electrons' plasma energy is 1.02 eV (1.2 across c and 0.7 along c). The plasmon is given for light polarised across c, where the crystal conducts best. That polarisation's ε₁ first rises through zero at 0.14 eV, but with an ε₂ of 54 that is too damped to count as a plasmon. The lowest zero that is sharp, or has little loss, is the plasmon at 1.50 eV. By axis, the lowest plasmons are: 1.50 eV (a zero at 0.14 eV is too damped) across c and 2.37 eV (a zero at 0.19 eV is too damped) along c.", "Up to 8 eV, the mean ε₂ of the transitions between bands has a local peak of 2.8 at 2.0 eV. For light polarised across c, the ε₂ of the transitions between bands is already over 1 at 0.3 eV, the lowest energy that is looked at, so no onset is given. But it falls under 1 higher up. Counting only energies below 5 eV, it stays there longest from 2.23 eV, and that stretch ends at 5.47 eV. It is over 1 at the plasmon, so no clear window, in which it would stay under 1, opens there.", "At 633 nm, depending on the polarisation, it reflects 11% across c and 16% along c, a contrast of 5 points.", "Between 0.5 and 5 eV, a small sphere of it in water absorbs with its most prominent peak at 1.22 eV, where its cross-section for each volume is 57 μm² per μm³ and ε is −3.2 + 1.7i for the polarisation that absorbs most. The sphere's plasmon needs ε₁ near −3.5 and a small ε₂.", "From 0.47 eV to 0.93 eV, ε₁ is negative for one polarisation and positive for another, and that is the widest of several such stretches. But to count as hyperbolic it has to be larger in size than ε₂ in both, and no such range is 0.05 eV wide. Within that stretch it comes nearest at 0.68 eV, where ε is −11 + 14i across c and 12 + 5.8i along c.", "The remaining notes are on the crystal's structure and ground state.", "The ground state's Fermi level lies about 0.2 eV below a gap of about 3.3 eV, with 2 holes between them for every 15 atoms.", "By the formula's charges, there are holes on its Ag or its anions, which r²SCAN+rVV10 may spread too far. So the real crystal may have moments or a gap, as most other salts with such holes do in our calculations."]}, "run_times": {"this_property": ["r²SCAN+rVV10 single point with independent-particle optics (15 atoms, 144 k-points, 204 bands, k·p interpolation between the k-points): 39 s on 16 vCPUs (Intel Xeon)."]}}